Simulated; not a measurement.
{"formula": "Fe2TiO4", "space_group": "Imma", "property": "the elastic constants, and the bulk, shear and Young's moduli", "method": {"name": "small strains, starting from the crystal as relaxed in vdW-DF2", "program": "VASP 6.6.1", "run_in": "vdW-DF2", "as_run": ["VASP strained the relaxed crystal, in vdW-DF2."], "in_general": "The cell is strained slightly along each independent direction, its atoms are relaxed, and the elastic constants are read from the stresses, in the ground state's own method and magnetic order. The moduli are Hill's means for a dense polycrystal at 0 K. They say how a perfect crystal gives at first, and nothing of when it yields or breaks. Our DFT code, VASP or ABINIT gives the forces and stresses, and our own scripts fit the constants to them. Outside our DFT code they also relax the atoms, and they correct VASP's stress for its cutoff.", "caveats": ["The ground state's runs didn't search the filling of the open d or f shell, so a state of lower energy, perhaps with a gap, may have been missed.", "The real crystal is a cubic inverse spinel, with Ti and Fe mixed on the octahedral sites. This is an ordered model of it, in Imma, whose a and b axes lie at 45° to the cube's."]}, "notes": ["VASP strained the relaxed crystal, in vdW-DF2."], "caution": "Some of these results are doubtful; see the notes after them.", "values": {"bulk_modulus_in_GPa": null, "shear_modulus_in_GPa": null, "Young's_modulus_in_GPa": null}, "structure": {"cell": {"a": 6.008, "b": 6.102, "c": 8.766}, "sites": [["Fe", "4c", 0.25, 0.25, 0.25], ["Fe", "4e", 0, 0.25, 0.6357], ["Ti", "4a", 0, 0, 0], ["O", "8h", 0, 0.0098, 0.2308], ["O", "8i", 0.2293, 0.25, 0.0019]], "relaxed_in": "vdW-DF2", "starting_structure": "a guess, made by putting its elements into the structure of NiFe2O4 from the Materials Project"}, "notes_on_the_results": {"notes": ["Stiffness: no reliable result. A strained cell lies 3.8 meV per atom lower than it would if its stress were linear in the strain, so the stresses give no reliable elastic constants. That can happen where a strain lets an open shell's orbitals or spins settle into another state, or where the crystal is near an instability.", "A linear fit to the stresses all the same gives, in GPa, C₁₁ = 197, C₁₂ = 95.2, C₁₃ = 92.5, C₂₂ = 258, C₂₃ = 120, C₃₃ = 152, C₄₄ = 45.1, C₅₅ = 59.4, C₆₆ = 12.6 (atoms relaxed under strains of about 2%, x along a and y in the plane of a and b). Hill's mean of those gives a bulk modulus of 132 GPa and a shear modulus of 37.0 GPa. These numbers may be far off, and don't count as results."]}, "run_times": {"this_calculation": ["The learned potential PET-OMat, finite-difference Hessian to precondition DFT's relaxation, 7 runs (14 atoms): 11 s each on 4 vCPUs (AMD EPYC), summing to 77 s.", "VASP, vdW-DF2 relaxation in a fixed cell for the elastic constants, 7 runs (14 atoms, 10×10×10 k-mesh, spin-polarised): from 45 min (3 steps) to 7.2 h (6 steps) on 16 vCPUs, summing to 25 h.", "VASP, vdW-DF2 single point for the elastic constants (14 atoms, 10×10×10 k-mesh, spin-polarised): 16 min on 16 vCPUs (AMD EPYC).", "Together these used 412 vCPU-hours."]}}